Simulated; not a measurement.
{"formula": "BaCO3", "space_group": "Pnma", "property": "barrier to an ion's migration", "of": {"ion": "Ba", "charge": 2, "mechanism": "vacancy", "path": "the easiest"}, "method": {"name": "HSE06 in a supercell, on paths from nudged elastic bands in the learned potential PET-MAD", "program": "The DFT code, with UPET 0.3.1 and ASE 3.30 for the paths", "known_error": "In our tests on 21 barriers of charged defects in insulators, nearly all of them vacancies, HSE06 missed the measured one by 0.16 eV on average and was too low in 17, where r²SCAN missed by 0.13 eV."}, "notes": ["The barrier is the least energy, above the lowest form of one isolated vacancy, at which the hops that were found join into an endless path. The energy to make the vacancy, its binding to other defects, and zero-point motion are left out.", "The supercell has 80 atoms and repeats every 11.0 Å, with the crystal's lattice held. The vacancy is made by removing Ba²⁺, against a uniform background charge, so no polaron goes with it. The lattice is r²SCAN's, and HSE06's own could give another barrier. The potential has no notion of charge, so its own energies may be those of another charge.", "The potential's own figures and the size corrections come from structures that the learned potential PET-MAD relaxed and DFT didn't. The potential was trained on r²SCAN, and has no notion of charge.", "Each energy has its own size correction, for the strain between the defect and its periodic copies, which the potential finds in a cell of 320 atoms. By a sum over point charges, the charge's interaction with its copies makes the barrier too high by about 1.0 eV divided by the static permittivity, which wasn't calculated.", "HSE06 samples the supercell's whole zone with one special k-point.", "The search follows a limited number of forms and hops, and can miss a lower path.", "Fixed settings of the search for hops, unless a run says otherwise: BFGS relaxes the defect's forms to 0.015 eV/Å or for 150 steps, whichever comes first. Each hop is first relaxed halfway along, in up to 5 of the roomiest ways past the atoms in between. Only hops that may bear on a barrier, and a few more, get a band, by one of those ways. Another way gets one only if its middle lies below that band's top, so a lower way can be missed. A band starts with 5 to 9 images between its ends, and has springs of 1 eV/Å² and the improved tangent. FIRE moves it to 0.3 eV/Å or for 25 steps, and then, with its top image climbing and looser limits for the others, to 0.04 eV/Å or for 80 steps. A band that passes a resting place is split there. A top image that hasn't settled is then moved on its own, by BFGS. A hop is given up if its ends relax to other places, if over 0.12 eV/Å is left on its top image, or if an atom jumps over 2.2 Å between images. In a larger cell BFGS relaxes each form and saddle to 0.01 eV/Å or for 110 steps, with a saddle kept from moving along its unstable mode, or along its band if none is found. It counts as lost there if its fastest atom's distance to one of its 4 nearest neighbours changes by over 0.3 Å. Any band still running 120 minutes into the search is stopped, and so is any relaxation at 180 minutes.", "Fixed settings of the denser bands in PET-MAD: up to 12 hops that still have no saddle, and may decide the easiest path or the barrier that was asked for, get such bands from two starts, and keep the lower. Those have 7 to 35 images between their ends, whatever number the run has set, and springs of 5 eV/Å². FIRE moves them whole for up to 250 steps, and only then do their top images climb, by BFGS. They are given up 220 minutes into the search, and in this potential the search's other two limits on time are 180 minutes longer than usual.", "Fixed settings of DFT's correction of a hop: it takes up to 10 quasi-Newton steps, which start from the potential's force constants and move no atom over 0.2 Å. They end once the next is predicted to change the energy by under 0.02 eV, or 0.06 after the last that is allowed, and that change is added. A saddle whose first forces reach 0.15 eV/Å (rms) is also tested by a step off it, if any step is left. HSE06 takes its own such steps after the semilocal functional's, from that one's geometry and force constants wherever it has settled the cell.", "The remaining notes are on the crystal's structure and ground state.", "The gap in r²SCAN is typically 20 to 30% too narrow, by our tests."], "structure": {"cell": {"a": 6.396, "b": 5.332, "c": 8.948}, "sites": [["Ba", "4c", 0.2458, 0.25, 0.0838], ["C", "4c", 0.0823, 0.25, 0.7441], ["O", "4c", 0.0892, 0.25, 0.6001], ["O", "8d", 0.0825, 0.0406, 0.8163]], "relaxed_in": "r²SCAN", "starting_structure": "a measured one from the Crystallography Open Database"}, "values": {"barrier_eV": 1.01, "path_crosses_the_crystal": "along a", "hops_calculated_in_DFT": [{"between": "two Ba sites", "length_Å": 4.37, "direction": "in the ac plane", "saddle_above_the_lowest_form_eV": 1.01}], "neighbours_of_the_moving_ion": {"at_the_limiting_saddle": "5 O at 2.52 to 2.80 Å and 2 C at 3.06 Å", "nearest_other_atom_there": "O at 3.16 Å", "nearest_O_there_had_they_not_moved": "2.18 to 2.72 Å", "nearest_O_when_it_is_on_its_lattice_site": "9 at 2.74 to 2.87 Å"}, "size_correction_in_the_barrier_eV": -0.03, "by_the_learned_potential_alone": {"barrier_eV": 1.05, "energies_along_the_limiting_hop_without_size_correction_eV": [0.03, 0.19, 0.57, 0.95, 1.03, 0.99, 1.03, 1.08, 0.75, 0.19, 0.0], "limiting_hop_bows_by_Å": 0.7}}, "ground_state": {"method": "r²SCAN", "program": "dft", "energy_above_hull_meV_per_atom": 0, "magnetic_order": "none"}, "notes_on_the_results": {"notes": ["In the potential, and before any correction for the cell's size, the limiting hop has a resting place on the way, 0.09 eV below the saddle.", "For comparison, r²SCAN by the DFT code puts the limiting saddle 1.07 eV above the same form of the vacancy, with the same correction for the cell's size, where HSE06 has 1.01.", "On the vacancy as r²SCAN had relaxed it, HSE06 found forces of 0.38 eV/Å (rms), and took 1 step, which moved atoms by up to 0.05 Å. On the saddle as r²SCAN had relaxed it, HSE06 found forces of 0.39 eV/Å (rms), and took 1 step, which moved atoms by up to 0.09 Å.", "Of 5 candidate hops, the potential has a finished band for 3. With no correction for the cell's size, it has the limiting hop's top at 1.08 eV. The lowest hops that this calculation left to the potential are one of 4.39 Å, with its top at 1.32 eV; one of 4.46 Å, at 1.68 eV. Those with no finished band include one of 5.21 Å along ⟨011⟩, whose roughly relaxed middle lies at 2.37 eV.", "HSE06's barrier was sought only for the easiest path. In the semilocal functional, the easiest path takes 1.07 eV, and joining hops into one network in all three directions takes 1.56 eV, by a calculation that rests partly on structures which only the potential relaxed.", "In the supercell the potential has 1.08 eV for the saddle that limits its own easiest path, and on the same structures, with no atom moved, a second potential, PET-OMat, has 1.13 eV."]}, "run_times": {"this_property": ["HSE06 single point, 6 runs: from 11 s (20 atoms, 12 k-points) to 55 s (79 atoms, 1 k-point, charged cell) on 16 vCPUs (AMD EPYC), summing to 4.2 min.", "r²SCAN single point, 4 runs: from 6 s (20 atoms, 12 k-points) to 22 s (79 atoms, 1 k-point, charged cell) on 4 vCPUs (AMD EPYC), summing to 68 s.", "The learned potential PET-MAD, relaxations and nudged elastic bands for a vacancy's hops, then single points of the smaller cell in PET-OMat (79 atoms, at least 3 paths, minima and saddles relaxed again with 319 atoms): 13 min on 16 vCPUs (AMD EPYC).", "The learned potential PET-MAD, finite-difference Hessian to precondition DFT's steps, 2 runs (79 atoms): 92 to 93 s each on 4 vCPUs (AMD EPYC).", "r²SCAN single point, 2 runs (79 atoms, 1 k-point, charged cell): 18 to 30 s each on 4 vCPUs (AMD EPYC).", "Together these used 5.0 vCPU-hours."]}}